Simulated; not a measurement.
{"formula": "Ac6UO12", "space_group": "R-3", "property": "relaxed structure and formation energy", "method": {"name": "r²SCAN", "program": "dft", "known_error": "On compounds of Pa to Cm in our tests, with or without rVV10, it missed over 50 measured formation enthalpies by 0.07 to 0.08 eV per atom and 147 volumes by 2.2% on average."}, "notes": ["A learned potential took the relaxation's first steps, and DFT finished it. No distortion of lower symmetry was looked for, except any that an order of spins or orbitals brings, so the crystal may be unstable against one.", "The values with spin–orbit coupling rest on a further run, with no atom moved. All the others leave it out. With Pa to Cm we haven't tested the coupling's effect on the formation energy against measurement, and it can differ much between functionals and between programs.", "The hull is built from a list of measured and predicted phases of these elements, in the same method. Most of those were relaxed by a learned potential and then loosely by DFT, which in a few left the potential's cell as it was.", "In our tests the cohesive energies of Th to Cm missed by up to 1 eV per atom.", "A label such as O1 counts that element's sites, in the structure's order.", "The formation energy is relative to fcc Ac, α-U and O₂ molecules.", "Our list of phases has no other structure of this formula, so none was compared.", "Actinium and uranium have no stable isotopes, so this crystal is radioactive.", "Where empty 5f levels set the gap, that in r²SCAN can be far narrower than a hybrid functional's, and we haven't tested it against measurement.", "With spin–orbit coupling a gap in r²SCAN is usually too narrow, so it needn't be nearer the real one than the gap without."], "values": {"formation_energy_eV_per_atom": -3.671, "energy_above_hull_meV_per_atom": 0, "cohesive_energy_eV_per_atom": 6.87, "band_gap_eV": 2.07, "gap_is_direct": false, "least_direct_gap_eV": 2.08, "density_g_per_cm3": 8.55, "volume_Å3_per_atom": 18.33, "magnetic_order": "none", "formation_energy_with_spin_orbit_eV_per_atom": -3.681, "band_gap_with_spin_orbit_eV": 1.89, "least_direct_gap_with_spin_orbit_eV": 1.91, "dimensions_of_bonding": 3, "is_polar": false, "nearest_neighbours_Å": {"U–O": 2.11, "Ac–O": 2.45}, "neighbours": {"Ac": "7 O at 2.45 to 2.87 Å", "U": "6 O at 2.11 Å [UO₆ octahedron, angles 84 to 96°]", "O1": "4 Ac at 2.45 to 2.53 Å", "O2": "1 U at 2.11 Å and 3 Ac (1 at 2.65, 1 at 2.70 and 1 at 2.87 Å)"}, "shortest_distances_of_other_pairs_Å": {"Ac–U": 3.97, "Ac–Ac": 3.97}, "lowest_mixture_of_other_formulas": [{"formula": "Ac2O3", "space_group": "P-3m1", "share_of_atoms": 0.526, "formation_energy_eV_per_atom": -3.6, "structure_is_from": "the Materials Project"}, {"formula": "Ac2UO6", "space_group": "Immm", "share_of_atoms": 0.474, "formation_energy_eV_per_atom": -3.62, "structure_is_by_analogy": true}], "energy_above_that_mixture_meV_per_atom": -61}, "structure": {"cell": {"a": 10.814, "c": 10.315}, "sites": [["Ac", "18f", 0.0455, 0.2533, 0.6486], ["U", "3a", 0, 0, 0], ["O", "18f", 0.0376, 0.2269, 0.4041], ["O", "18f", 0.0403, 0.1842, 0.8957]], "relaxed_in": "r²SCAN", "before_relaxation": {"source": "a calculated one from the Alexandria database", "space_group": "R-3", "cell": {"a": 10.849, "c": 10.349}, "sites": [["Ac", "18f", 0.0451, 0.2532, 0.6483], ["U", "3a", 0, 0, 0], ["O", "18f", 0.0371, 0.2268, 0.4039], ["O", "18f", 0.0392, 0.1842, 0.8952]]}}, "notes_on_the_results": {"notes": ["Through its 7 O, Ac shares edges with 8 Ac and 1 U, and corners with 2 Ac and 1 U. Through its 6 O, U shares edges with 6 Ac, and corners with 6 Ac.", "The relaxed crystal is itself among the listed phases, one built by analogy with a form of La₆UO₁₂.", "No moments survive from a start with parallel spins.", "The band gap is indirect, from a point near k = (0.27, 0.42, 0.34) to the zone-boundary point k = (0, 1, 0.5). The least direct gap lies at a point near k = (0.17, 0.5, 0.57). Here k is in the reciprocal axes of the conventional cell."]}, "run_times": {"relaxation_and_ground_state": ["The learned potential PET-OMat, first guess at the structure, which DFT may not use (19 atoms): 10 s on 4 vCPUs (AMD EPYC).", "r²SCAN single point, 2 runs (19 atoms): 19 s (3×3×3 k-mesh) and 95 s (54 k-points, spin-polarised) on 4 vCPUs (Intel Xeon).", "r²SCAN single point (19 atoms, 128 k-points): 7 s on 16 vCPUs (AMD EPYC).", "r²SCAN relaxation (19 atoms, 54 k-points, 7 steps): 25 s on 16 vCPUs (AMD EPYC).", "r²SCAN single point with band energies (19 atoms, 54 k-points, bands at 32 k-points): 12 s on 16 vCPUs (AMD EPYC).", "r²SCAN single point with band energies (19 atoms, 54 k-points, bands at 19 k-points): 46 s on 4 vCPUs (Intel Xeon).", "r²SCAN+SOC single point with band energies, 2 runs (19 atoms, 3×3×3 k-mesh): 2.4 min (bands at 11 k-points) and 10 min (with a search for the band edges over many further k-points) on 16 vCPUs.", "Together these used 3.8 vCPU-hours."]}}